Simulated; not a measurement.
{"formula": "SrMoO3", "space_group": "P-1", "property": "Raman spectrum", "method": {"name": "harmonic modes at Γ, from force constants by displacements in r²SCAN+U", "program": "The DFT code, with our own scripts for the modes and their symmetries", "known_error": "In our tests on 11 magnets with a gap, ten of them with a U, half of 62 measured Raman lines were met within 1.2%, and nine in ten within 3.8%."}, "notes": ["Only a few kinds of bond are examined in naming a mode's motion, so it may also stretch others.", "Scattering by magnons is left out.", "Wavevectors q are in the reciprocal axes of the conventional cell.", "The remaining notes are on the crystal's structure and ground state.", "The gap in r²SCAN+U may be too narrow, but a U on Mo or W can also open a gap in a crystal that is really a metal.", "r²SCAN+U can choose the wrong magnetic order, or give one to a crystal that really has none.", "With a U, an order of the d orbitals can distort a crystal far more than it really does."], "caution": "Some of these results are doubtful; see the notes after them.", "structure": {"cell": {"a": 5.613, "b": 5.619, "c": 5.651, "alpha": 119.44, "beta": 91.23, "gamma": 118.53}, "sites": [["Sr", "2i", 0.2481, 0.4991, 0.7471], ["Mo", "1a", 0, 0, 0], ["Mo", "1f", 0.5, 0, 0.5], ["O", "2i", 0.2064, 0.9775, 0.271], ["O", "2i", 0.2263, 0.4911, 0.2843], ["O", "2i", 0.3131, 0.0542, 0.8034]], "relaxed_in": "r²SCAN+U (U = 2.7 eV on Mo)", "starting_structure": "a calculated one from the Alexandria database"}, "values": {"lines_allowed_by_symmetry": 12, "strongest_line_cm-1": null, "strongest_line_percent_of_area": null, "strongest_line_efficiency_1e-9_per_cm_per_sr": null, "total_efficiency_1e-9_per_cm_per_sr": null, "lines": [{"frequency_cm-1": 51, "symmetry": "Ag", "kinetic_energy_and_motion": "O 95%"}, {"frequency_cm-1": 64, "symmetry": "Ag", "kinetic_energy_and_motion": "O 89%"}, {"frequency_cm-1": 121, "symmetry": "Ag", "kinetic_energy_and_motion": "Sr 96%"}, {"frequency_cm-1": 139, "symmetry": "Ag", "kinetic_energy_and_motion": "Sr 91%"}, {"frequency_cm-1": 145, "symmetry": "Ag", "kinetic_energy_and_motion": "Sr 86%"}, {"frequency_cm-1": 197, "symmetry": "Ag", "kinetic_energy_and_motion": "O 91%"}, {"frequency_cm-1": 337, "symmetry": "Ag", "kinetic_energy_and_motion": "O 99%"}, {"frequency_cm-1": 389, "symmetry": "Ag", "kinetic_energy_and_motion": "O 100%"}, {"frequency_cm-1": 400, "symmetry": "Ag", "kinetic_energy_and_motion": "O 100%"}, {"frequency_cm-1": 649, "symmetry": "Ag", "kinetic_energy_and_motion": "O 100%; stretches Mo–O"}, {"frequency_cm-1": 651, "symmetry": "Ag", "kinetic_energy_and_motion": "O 100%; stretches Mo–O"}, {"frequency_cm-1": 751, "symmetry": "Ag", "kinetic_energy_and_motion": "O 100%; stretches Mo–O"}], "optical_modes_by_where_symmetry_allows_them": {"Raman": "12Ag", "infrared": "15Au"}}, "ground_state": {"method": "r²SCAN+U", "program": "dft", "energy_above_hull_meV_per_atom": 0, "magnetic_order": "antiferromagnetic"}, "notes_on_the_results": {"notes": ["The lines' areas aren't calculated. The DFT code gives a magnet's only in a GGA, and in PBEsol without a U this one has no gap, or almost none.", "Its harmonic spectrum, by frozen waves, has a mode of 37i cm⁻¹ at q = (1/2, 0, 1/2), so the crystal may distort at 0 K, and all of this is for the undistorted structure.", "The remaining notes are on the crystal's structure and ground state.", "The crystal's relaxation began in space group C2/m with 10 atoms in the primitive cell, and didn't keep that symmetry."]}, "run_times": {"this_property": ["r²SCAN+U finite-difference Γ-point phonons with their ground state, 2 runs (20 atoms, spin-polarised): 12 min (96 k-points) and 55 min (350 k-points) on 16 vCPUs.", "PBEsol single point (20 atoms, 36 k-points, spin-polarised): 20 s on 4 vCPUs (Intel Xeon).", "Together these used 18 vCPU-hours."]}}